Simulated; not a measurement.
{"series": "Ions by the loss of allyl from M(allyl)2, in the gas", "what_changes": "the central atom, M", "about": "These values are gathered from the members' own records, and the series may have further members that aren't given here. A pair of members is compared in the methods that have both. The methods disagree on it if two put it in opposite orders, each by more than any stated margin, and it's otherwise too close to tell if one is within that margin. Signs are counted likewise. A percentage is null where the mean size is within the margin. Agreement between methods doesn't show that they're right.", "quantities": [{"quantity": "the threshold at 0 K of dissociative attachment, with the electron on what is lost, in eV", "methods_and_checks": ["A threshold is the least energy that an electron has to bring for the parts at rest, with no barrier or resonance calculated, and a negative one means that the step gives out energy. Single points in PySCF, in a triple-zeta basis with diffuse functions (quadruple zeta for CCSD(T)), on ωB97X-D3(BJ) structures, with a shared spin–orbit shift and, unless the value is vertical, zero-point energy. A member may never have been made. Each ion has the lowest form that any start reached. Other isomers weren't searched for, and may lie lower. Thresholds of attachment aren't checked against measurements."], "members": [{"member": "e⁻ + Mg(allyl)2 → Mg(allyl) + allyl⁻", "ωB97M-V": 1.81, "PBE0-D3(BJ)": 1.67, "r²SCAN-D4": 1.67, "B2GP-PLYP-D3(BJ)": 1.72, "CCSD(T)": 1.76}, {"member": "e⁻ + Ca(allyl)2 → Ca(allyl) + allyl⁻", "ωB97M-V": 2.14, "PBE0-D3(BJ)": 2.04, "r²SCAN-D4": 2.1, "B2GP-PLYP-D3(BJ)": 2.04, "CCSD(T)": 2.1}, {"member": "e⁻ + Sr(allyl)2 → Sr(allyl) + allyl⁻", "ωB97M-V": 2.01, "PBE0-D3(BJ)": 1.91, "r²SCAN-D4": 1.94, "B2GP-PLYP-D3(BJ)": 1.96, "CCSD(T)": 1.93}, {"member": "e⁻ + Mo(allyl)2 → Mo(allyl) + allyl⁻", "note": "The quintet of Mo(allyl)2 lies too close to its triplet to be sure of its spin.", "ωB97M-V": 2.67, "PBE0-D3(BJ)": 2.72, "r²SCAN-D4": 2.7, "B2GP-PLYP-D3(BJ)": 2.87, "CCSD(T)": 2.81}, {"member": "e⁻ + Mn(allyl)2 → Mn(allyl) + allyl⁻", "note": "CCSD(T) is unsure, since its triples move it by 0.68 eV for this value. The sextet of Mn(allyl)2 lies too close to its quartet to be sure of its spin. Its own record has more doubts.", "ωB97M-V": 1.75, "PBE0-D3(BJ)": 1.65, "r²SCAN-D4": 1.91, "B2GP-PLYP-D3(BJ)": 1.73, "CCSD(T)": 1.73}, {"member": "e⁻ + Fe(allyl)2 → Fe(allyl) + allyl⁻", "note": "The methods disagree on the spin of Fe(allyl): the quartet is lower in ωB97M-V, by up to 0.06 eV. The relaxed Fe(allyl) is taken as the sextet in every method. CCSD(T) is unsure, since its triples move it by 0.76 eV for this value.", "ωB97M-V": 2.77, "PBE0-D3(BJ)": 2.62, "r²SCAN-D4": 3.08, "B2GP-PLYP-D3(BJ)": 2.98, "CCSD(T)": 2.99}, {"member": "e⁻ + Ru(allyl)2 → Ru(allyl) + allyl⁻", "note": "The triplet of Ru(allyl)2 lies too close to its singlet to be sure of its spin.", "ωB97M-V": 2.57, "PBE0-D3(BJ)": 2.66, "r²SCAN-D4": 2.81, "B2GP-PLYP-D3(BJ)": 2.87, "CCSD(T)": 2.9}, {"member": "e⁻ + Rh(allyl)2 → Rh(allyl) + allyl⁻", "ωB97M-V": 2.01, "PBE0-D3(BJ)": 2.14, "r²SCAN-D4": 2.3, "B2GP-PLYP-D3(BJ)": 2.09, "CCSD(T)": 2.17}, {"member": "e⁻ + Ir(allyl)2 → Ir(allyl) + allyl⁻", "ωB97M-V": 3.2, "PBE0-D3(BJ)": 3.23, "r²SCAN-D4": 3.29, "B2GP-PLYP-D3(BJ)": 3.12, "CCSD(T)": 3.07}, {"member": "e⁻ + Ni(allyl)2 → Ni(allyl) + allyl⁻", "note": "ωB97M-V is 0.63 eV from CCSD(T) for this value, so the main value is unsure.", "ωB97M-V": 2.77, "PBE0-D3(BJ)": 2.87, "r²SCAN-D4": 3.31, "B2GP-PLYP-D3(BJ)": 3.45, "CCSD(T)": 3.4}, {"member": "e⁻ + Pd(allyl)2 → Pd(allyl) + allyl⁻", "note": "ωB97M-V is 0.40 eV from CCSD(T) for this value, so the main value is unsure.", "ωB97M-V": 2.38, "PBE0-D3(BJ)": 2.52, "r²SCAN-D4": 2.66, "B2GP-PLYP-D3(BJ)": 2.73, "CCSD(T)": 2.79}, {"member": "e⁻ + Pt(allyl)2 → Pt(allyl) + allyl⁻", "ωB97M-V": 3.58, "PBE0-D3(BJ)": 3.61, "r²SCAN-D4": 3.53, "B2GP-PLYP-D3(BJ)": 3.71, "CCSD(T)": 3.63}, {"member": "e⁻ + Cu(allyl)2 → Cu(allyl) + allyl⁻", "ωB97M-V": 0.9, "PBE0-D3(BJ)": 1.09, "r²SCAN-D4": 1.46, "B2GP-PLYP-D3(BJ)": 0.97, "CCSD(T)": 1.21}, {"member": "e⁻ + Zn(allyl)2 → Zn(allyl) + allyl⁻", "ωB97M-V": 1.87, "PBE0-D3(BJ)": 1.79, "r²SCAN-D4": 1.72, "B2GP-PLYP-D3(BJ)": 1.86, "CCSD(T)": 2.03}, {"member": "e⁻ + Al(allyl)2 → Al(allyl) + allyl⁻", "ωB97M-V": 0.56, "PBE0-D3(BJ)": 0.85, "r²SCAN-D4": 0.92, "B2GP-PLYP-D3(BJ)": 0.7, "CCSD(T)": 0.69}, {"member": "e⁻ + Ga(allyl)2 → Ga(allyl) + allyl⁻", "ωB97M-V": 0.07, "PBE0-D3(BJ)": 0.19, "r²SCAN-D4": 0.18, "B2GP-PLYP-D3(BJ)": 0.17, "CCSD(T)": 0.17}, {"member": "e⁻ + In(allyl)2 → In(allyl) + allyl⁻", "note": "In(allyl) keeps 1 imaginary mode, of up to 70i cm⁻¹, which pushing the atoms that way didn't remove.", "ωB97M-V": -0.18, "PBE0-D3(BJ)": -0.1, "r²SCAN-D4": -0.13, "B2GP-PLYP-D3(BJ)": -0.2, "CCSD(T)": -0.16}, {"member": "e⁻ + Ge(allyl)2 → Ge(allyl) + allyl⁻", "ωB97M-V": 1.55, "PBE0-D3(BJ)": 1.53, "r²SCAN-D4": 1.44, "B2GP-PLYP-D3(BJ)": 1.6, "CCSD(T)": 1.64}, {"member": "e⁻ + Sn(allyl)2 → Sn(allyl) + allyl⁻", "ωB97M-V": 1.33, "PBE0-D3(BJ)": 1.31, "r²SCAN-D4": 1.23, "B2GP-PLYP-D3(BJ)": 1.37, "CCSD(T)": 1.41}], "agreement": {"margin": 0.05, "all methods": {"on_each_member's_sign": {"agree": 19, "disagree": 0}, "on_each_pair's_order": {"agree": 156, "disagree": 8, "too_close_to_tell": 7}}, "PBE0-D3(BJ) against ωB97M-V": {"on_each_member's_sign": {"agree": 19, "disagree": 0}, "on_each_pair's_order": {"agree": 165, "disagree": 2, "too_close_to_tell": 4}, "mean_difference": 0.0284, "mean_absolute_difference_as_percent_of_the_mean_size": 5.4, "mean_absolute_difference_in_changes_between_members_as_percent_of_their_mean_size": 12.1}, "r²SCAN-D4 against ωB97M-V": {"on_each_member's_sign": {"agree": 19, "disagree": 0}, "on_each_pair's_order": {"agree": 159, "disagree": 5, "too_close_to_tell": 7}, "mean_difference": 0.124, "mean_absolute_difference_as_percent_of_the_mean_size": 10.2, "mean_absolute_difference_in_changes_between_members_as_percent_of_their_mean_size": 22.1}, "B2GP-PLYP-D3(BJ) against ωB97M-V": {"on_each_member's_sign": {"agree": 19, "disagree": 0}, "on_each_pair's_order": {"agree": 165, "disagree": 1, "too_close_to_tell": 5}, "mean_difference": 0.104, "mean_absolute_difference_as_percent_of_the_mean_size": 7.5, "mean_absolute_difference_in_changes_between_members_as_percent_of_their_mean_size": 17.2}, "CCSD(T) against ωB97M-V": {"on_each_member's_sign": {"agree": 19, "disagree": 0}, "on_each_pair's_order": {"agree": 163, "disagree": 4, "too_close_to_tell": 4}, "mean_difference": 0.132, "mean_absolute_difference_as_percent_of_the_mean_size": 8.7, "mean_absolute_difference_in_changes_between_members_as_percent_of_their_mean_size": 17.9}}}, {"quantity": "the threshold at 0 K of dissociative ionisation, in eV", "methods_and_checks": ["A threshold is the least energy that an electron has to bring for the parts at rest, with no barrier or resonance calculated, and a negative one means that the step gives out energy. Single points in PySCF, in a triple-zeta basis with diffuse functions (quadruple zeta for CCSD(T)), on ωB97X-D3(BJ) structures, with a shared spin–orbit shift and, unless the value is vertical, zero-point energy. A member may never have been made. Each ion has the lowest form that any start reached. Other isomers weren't searched for, and may lie lower. The check that follows covers only the members that are marked as within it. On 16 measured thresholds of dissociative ionisation (of halomethanes, three hydrides and three carbonyls), ωB97M-V is off by a mean of 0.25 eV (2.1%), which passes the limit of 3% that was set beforehand, as do its trends."], "members": [{"member": "e⁻ + Mg(allyl)2 → Mg(allyl)⁺ + allyl + 2 e⁻", "note": "The methods disagree on the form of Mg(allyl)⁺: another is lower in B2GP-PLYP-D3(BJ), by up to 0.12 eV.", "ωB97M-V": 8.82, "PBE0-D3(BJ)": 8.81, "r²SCAN-D4": 8.78, "B2GP-PLYP-D3(BJ)": 8.84, "CCSD(T)": 8.87}, {"member": "e⁻ + Ca(allyl)2 → Ca(allyl)⁺ + allyl + 2 e⁻", "ωB97M-V": 7.77, "PBE0-D3(BJ)": 7.7, "r²SCAN-D4": 7.62, "B2GP-PLYP-D3(BJ)": 7.82, "CCSD(T)": 7.88}, {"member": "e⁻ + Sr(allyl)2 → Sr(allyl)⁺ + allyl + 2 e⁻", "ωB97M-V": 7.37, "PBE0-D3(BJ)": 7.27, "r²SCAN-D4": 7.19, "B2GP-PLYP-D3(BJ)": 7.41, "CCSD(T)": 7.4}, {"member": "e⁻ + Mo(allyl)2 → Mo(allyl)⁺ + allyl + 2 e⁻", "note": "CCSD(T) is unsure, since its triples move it by 0.65 eV for this value. The quintet of Mo(allyl)2 lies too close to its triplet to be sure of its spin.", "ωB97M-V": 9.09, "PBE0-D3(BJ)": 9.14, "r²SCAN-D4": 9.12, "B2GP-PLYP-D3(BJ)": 9.42, "CCSD(T)": 9.35}, {"member": "e⁻ + Mn(allyl)2 → Mn(allyl)⁺ + allyl + 2 e⁻", "note": "CCSD(T) is unsure, since its triples move it by 0.83 eV for this value. The sextet of Mn(allyl)2 lies too close to its quartet to be sure of its spin. Its own record has more doubts.", "ωB97M-V": 8.86, "PBE0-D3(BJ)": 8.76, "r²SCAN-D4": 9.04, "B2GP-PLYP-D3(BJ)": 8.91, "CCSD(T)": 8.99}, {"member": "e⁻ + Fe(allyl)2 → Fe(allyl)⁺ + allyl + 2 e⁻", "note": "ωB97M-V is 0.46 eV from CCSD(T) for this value, so the main value is unsure. CCSD(T) is unsure, since its triples move it by 0.63 eV for this value. Its own record has more doubts.", "ωB97M-V": 9.62, "PBE0-D3(BJ)": 9.65, "r²SCAN-D4": 9.97, "B2GP-PLYP-D3(BJ)": 9.93, "CCSD(T)": 10.08}, {"member": "e⁻ + Ru(allyl)2 → Ru(allyl)⁺ + allyl + 2 e⁻", "note": "ωB97M-V is 0.43 eV from CCSD(T) for this value, so the main value is unsure. CCSD(T) is unsure, since its triples move it by 0.71 eV for this value. Its own record has more doubts.", "ωB97M-V": 9.55, "PBE0-D3(BJ)": 9.55, "r²SCAN-D4": 9.67, "B2GP-PLYP-D3(BJ)": 9.97, "CCSD(T)": 9.98}, {"member": "e⁻ + Rh(allyl)2 → Rh(allyl)⁺ + allyl + 2 e⁻", "note": "ωB97M-V is 0.35 eV from CCSD(T) for this value, so the main value is unsure.", "ωB97M-V": 9.33, "PBE0-D3(BJ)": 9.4, "r²SCAN-D4": 9.57, "B2GP-PLYP-D3(BJ)": 9.68, "CCSD(T)": 9.68}, {"member": "e⁻ + Ir(allyl)2 → Ir(allyl)⁺ + allyl + 2 e⁻", "ωB97M-V": 10.54, "PBE0-D3(BJ)": 10.57, "r²SCAN-D4": 10.63, "B2GP-PLYP-D3(BJ)": 10.69, "CCSD(T)": 10.67}, {"member": "e⁻ + Ni(allyl)2 → Ni(allyl)⁺ + allyl + 2 e⁻", "ωB97M-V": 9.99, "PBE0-D3(BJ)": 10.03, "r²SCAN-D4": 10.27, "B2GP-PLYP-D3(BJ)": 10.21, "CCSD(T)": 10.26}, {"member": "e⁻ + Pd(allyl)2 → Pd(allyl)⁺ + allyl + 2 e⁻", "ωB97M-V": 9.2, "PBE0-D3(BJ)": 9.27, "r²SCAN-D4": 9.35, "B2GP-PLYP-D3(BJ)": 9.42, "CCSD(T)": 9.5}, {"member": "e⁻ + Cu(allyl)2 → Cu(allyl)⁺ + allyl + 2 e⁻", "note": "ωB97M-V is 0.38 eV from CCSD(T) for this value, so the main value is unsure.", "ωB97M-V": 8.63, "PBE0-D3(BJ)": 8.75, "r²SCAN-D4": 9.1, "B2GP-PLYP-D3(BJ)": 8.81, "CCSD(T)": 9.01}, {"member": "e⁻ + Zn(allyl)2 → Zn(allyl)⁺ + allyl + 2 e⁻", "ωB97M-V": 9.36, "PBE0-D3(BJ)": 9.15, "r²SCAN-D4": 9.1, "B2GP-PLYP-D3(BJ)": 9.22, "CCSD(T)": 9.46}, {"member": "e⁻ + Al(allyl)2 → Al(allyl)⁺ (rearranged) + allyl + 2 e⁻", "note": "Al(allyl)⁺ has 2 stretched or broken Al–C bonds (2.87, 3.54 Å). So this value isn't comparable with an intact ion's.", "ωB97M-V": 8.56, "PBE0-D3(BJ)": 8.77, "r²SCAN-D4": 8.82, "B2GP-PLYP-D3(BJ)": 8.68, "CCSD(T)": 8.84}, {"member": "e⁻ + Ga(allyl)2 → Ga(allyl)⁺ + allyl + 2 e⁻", "ωB97M-V": 7.8, "PBE0-D3(BJ)": 7.82, "r²SCAN-D4": 7.81, "B2GP-PLYP-D3(BJ)": 7.89, "CCSD(T)": 7.99}, {"member": "e⁻ + In(allyl)2 → In(allyl)⁺ + allyl + 2 e⁻", "ωB97M-V": 7.2, "PBE0-D3(BJ)": 7.13, "r²SCAN-D4": 7.09, "B2GP-PLYP-D3(BJ)": 7.12, "CCSD(T)": 7.25}, {"member": "e⁻ + Ge(allyl)2 → Ge(allyl)⁺ + allyl + 2 e⁻", "ωB97M-V": 8.57, "PBE0-D3(BJ)": 8.59, "r²SCAN-D4": 8.55, "B2GP-PLYP-D3(BJ)": 8.67, "CCSD(T)": 8.78}, {"member": "e⁻ + Sn(allyl)2 → Sn(allyl)⁺ + allyl + 2 e⁻", "ωB97M-V": 8.16, "PBE0-D3(BJ)": 8.11, "r²SCAN-D4": 8.05, "B2GP-PLYP-D3(BJ)": 8.17, "CCSD(T)": 8.28}], "agreement": {"margin": 0.05, "all methods": {"on_each_member's_sign": {"agree": 18, "disagree": 0}, "on_each_pair's_order": {"agree": 138, "disagree": 4, "too_close_to_tell": 11}}, "PBE0-D3(BJ) against ωB97M-V": {"on_each_member's_sign": {"agree": 18, "disagree": 0}, "on_each_pair's_order": {"agree": 143, "disagree": 1, "too_close_to_tell": 9}, "mean_difference": 0.00278, "mean_absolute_difference_as_percent_of_the_mean_size": 0.8, "mean_absolute_difference_in_changes_between_members_as_percent_of_their_mean_size": 10.1}, "r²SCAN-D4 against ωB97M-V": {"on_each_member's_sign": {"agree": 18, "disagree": 0}, "on_each_pair's_order": {"agree": 142, "disagree": 3, "too_close_to_tell": 8}, "mean_difference": 0.0728, "mean_absolute_difference_as_percent_of_the_mean_size": 1.9, "mean_absolute_difference_in_changes_between_members_as_percent_of_their_mean_size": 22.4}, "B2GP-PLYP-D3(BJ) against ωB97M-V": {"on_each_member's_sign": {"agree": 18, "disagree": 0}, "on_each_pair's_order": {"agree": 144, "disagree": 2, "too_close_to_tell": 7}, "mean_difference": 0.136, "mean_absolute_difference_as_percent_of_the_mean_size": 1.8, "mean_absolute_difference_in_changes_between_members_as_percent_of_their_mean_size": 16.8}, "CCSD(T) against ωB97M-V": {"on_each_member's_sign": {"agree": 18, "disagree": 0}, "on_each_pair's_order": {"agree": 145, "disagree": 1, "too_close_to_tell": 7}, "mean_difference": 0.214, "mean_absolute_difference_as_percent_of_the_mean_size": 2.4, "mean_absolute_difference_in_changes_between_members_as_percent_of_their_mean_size": 15.0}}}, {"quantity": "the threshold at 0 K of dissociative attachment, with the electron on what remains, in eV", "methods_and_checks": ["A threshold is the least energy that an electron has to bring for the parts at rest, with no barrier or resonance calculated, and a negative one means that the step gives out energy. Single points in PySCF, in a triple-zeta basis with diffuse functions (quadruple zeta for CCSD(T)), on ωB97X-D3(BJ) structures, with a shared spin–orbit shift and, unless the value is vertical, zero-point energy. A member may never have been made. Each ion has the lowest form that any start reached. Other isomers weren't searched for, and may lie lower. Thresholds of attachment aren't checked against measurements."], "members": [{"member": "e⁻ + Mg(allyl)2 → Mg(allyl)⁻ + allyl", "ωB97M-V": 1.19, "PBE0-D3(BJ)": 1.09, "r²SCAN-D4": 1.18, "B2GP-PLYP-D3(BJ)": 1.2, "CCSD(T)": 1.19}, {"member": "e⁻ + Ca(allyl)2 → Ca(allyl)⁻ + allyl", "ωB97M-V": 1.78, "PBE0-D3(BJ)": 1.67, "r²SCAN-D4": 1.76, "B2GP-PLYP-D3(BJ)": 1.71, "CCSD(T)": 1.65}, {"member": "e⁻ + Sr(allyl)2 → Sr(allyl)⁻ + allyl", "ωB97M-V": 1.65, "PBE0-D3(BJ)": 1.53, "r²SCAN-D4": 1.58, "B2GP-PLYP-D3(BJ)": 1.63, "CCSD(T)": 1.47}, {"member": "e⁻ + Mo(allyl)2 → Mo(allyl)⁻ + allyl", "note": "The quintet of Mo(allyl)2 lies too close to its triplet to be sure of its spin. The triplet of Mo(allyl)⁻ lies too close to its quintet to be sure of its spin.", "ωB97M-V": 2.59, "PBE0-D3(BJ)": 2.47, "r²SCAN-D4": 2.37, "B2GP-PLYP-D3(BJ)": 2.78, "CCSD(T)": 2.57}, {"member": "e⁻ + Mn(allyl)2 → Mn(allyl)⁻ + allyl", "note": "CCSD(T) is unsure, since its triples move it by 0.71 eV for this value. The sextet of Mn(allyl)2 lies too close to its quartet to be sure of its spin. Its own record has more doubts.", "ωB97M-V": 1.39, "PBE0-D3(BJ)": 1.47, "r²SCAN-D4": 1.85, "B2GP-PLYP-D3(BJ)": 1.4, "CCSD(T)": 1.48}, {"member": "e⁻ + Fe(allyl)2 → Fe(allyl)⁻ + allyl", "note": "CCSD(T) is unsure, since its triples move it by 0.60 eV for this value. In B2GP-PLYP-D3(BJ), Fe(allyl)⁻ slid away from the electronic state that it started in.", "ωB97M-V": 2.34, "PBE0-D3(BJ)": 2.25, "r²SCAN-D4": 2.43, "B2GP-PLYP-D3(BJ)": 2.91, "CCSD(T)": 2.57}, {"member": "e⁻ + Ru(allyl)2 → Ru(allyl)⁻ + allyl", "note": "The triplet of Ru(allyl)2 lies too close to its singlet to be sure of its spin. The triplet of Ru(allyl)⁻ lies too close to its singlet to be sure of its spin. Its own record has more doubts.", "ωB97M-V": 2.78, "PBE0-D3(BJ)": 2.69, "r²SCAN-D4": 2.66, "B2GP-PLYP-D3(BJ)": 3.0, "CCSD(T)": 2.92}, {"member": "e⁻ + Rh(allyl)2 → Rh(allyl)⁻ + allyl", "ωB97M-V": 2.4, "PBE0-D3(BJ)": 2.26, "r²SCAN-D4": 2.27, "B2GP-PLYP-D3(BJ)": 2.32, "CCSD(T)": 2.32}, {"member": "e⁻ + Ir(allyl)2 → Ir(allyl)⁻ + allyl", "ωB97M-V": 3.03, "PBE0-D3(BJ)": 2.89, "r²SCAN-D4": 2.77, "B2GP-PLYP-D3(BJ)": 2.86, "CCSD(T)": 2.75}, {"member": "e⁻ + Ni(allyl)2 → Ni(allyl)⁻ + allyl", "note": "ωB97M-V is 0.48 eV from CCSD(T) for this value, so the main value is unsure.", "ωB97M-V": 2.7, "PBE0-D3(BJ)": 2.57, "r²SCAN-D4": 2.85, "B2GP-PLYP-D3(BJ)": 3.23, "CCSD(T)": 3.18}, {"member": "e⁻ + Pd(allyl)2 → Pd(allyl)⁻ (rearranged) + allyl", "note": "Pd(allyl)⁻ has 1 stretched or broken Pd–C bond (3.87 Å). So this value isn't comparable with an intact ion's.", "ωB97M-V": 2.07, "PBE0-D3(BJ)": 2.01, "r²SCAN-D4": 2.01, "B2GP-PLYP-D3(BJ)": 2.14, "CCSD(T)": 2.17}, {"member": "e⁻ + Cu(allyl)2 → Cu(allyl)⁻ + allyl", "ωB97M-V": 0.8, "PBE0-D3(BJ)": 0.81, "r²SCAN-D4": 1.01, "B2GP-PLYP-D3(BJ)": 0.85, "CCSD(T)": 1.06}, {"member": "e⁻ + Zn(allyl)2 → Zn(allyl)⁻ + allyl", "ωB97M-V": 1.17, "PBE0-D3(BJ)": 1.06, "r²SCAN-D4": 0.93, "B2GP-PLYP-D3(BJ)": 1.17, "CCSD(T)": 1.3}, {"member": "e⁻ + Ga(allyl)2 → Ga(allyl)⁻ (rearranged) + allyl", "note": "Ga(allyl)⁻ has 1 stretched or broken Ga–C bond (3.02 Å). So this value isn't comparable with an intact ion's.", "ωB97M-V": 0.61, "PBE0-D3(BJ)": 0.52, "r²SCAN-D4": 0.39, "B2GP-PLYP-D3(BJ)": 0.65, "CCSD(T)": 0.63}, {"member": "e⁻ + In(allyl)2 → In(allyl)⁻ + allyl", "ωB97M-V": 0.15, "PBE0-D3(BJ)": 0.04, "r²SCAN-D4": -0.1, "B2GP-PLYP-D3(BJ)": 0.09, "CCSD(T)": 0.13}, {"member": "e⁻ + Ge(allyl)2 → Ge(allyl)⁻ + allyl", "ωB97M-V": 1.4, "PBE0-D3(BJ)": 1.31, "r²SCAN-D4": 1.16, "B2GP-PLYP-D3(BJ)": 1.42, "CCSD(T)": 1.32}, {"member": "e⁻ + Sn(allyl)2 → Sn(allyl)⁻ (rearranged) + allyl", "note": "Sn(allyl)⁻ has 2 stretched or broken Sn–C bonds (3.11, 4.03 Å). So this value isn't comparable with an intact ion's.", "ωB97M-V": 1.14, "PBE0-D3(BJ)": 0.99, "r²SCAN-D4": 0.81, "B2GP-PLYP-D3(BJ)": 1.18, "CCSD(T)": 1.14}], "agreement": {"margin": 0.05, "all methods": {"on_each_member's_sign": {"agree": 16, "disagree": 1}, "on_each_pair's_order": {"agree": 120, "disagree": 10, "too_close_to_tell": 6}}, "PBE0-D3(BJ) against ωB97M-V": {"on_each_member's_sign": {"agree": 16, "disagree": 0, "too_close_to_tell": 1}, "on_each_pair's_order": {"agree": 131, "disagree": 0, "too_close_to_tell": 5}, "mean_difference": -0.0918, "mean_absolute_difference_as_percent_of_the_mean_size": 6.0, "mean_absolute_difference_in_changes_between_members_as_percent_of_their_mean_size": 5.7}, "r²SCAN-D4 against ωB97M-V": {"on_each_member's_sign": {"agree": 16, "disagree": 1}, "on_each_pair's_order": {"agree": 123, "disagree": 8, "too_close_to_tell": 5}, "mean_difference": -0.0741, "mean_absolute_difference_as_percent_of_the_mean_size": 10.6, "mean_absolute_difference_in_changes_between_members_as_percent_of_their_mean_size": 23.2}, "B2GP-PLYP-D3(BJ) against ωB97M-V": {"on_each_member's_sign": {"agree": 17, "disagree": 0}, "on_each_pair's_order": {"agree": 126, "disagree": 5, "too_close_to_tell": 5}, "mean_difference": 0.0794, "mean_absolute_difference_as_percent_of_the_mean_size": 7.4, "mean_absolute_difference_in_changes_between_members_as_percent_of_their_mean_size": 20.6}, "CCSD(T) against ωB97M-V": {"on_each_member's_sign": {"agree": 17, "disagree": 0}, "on_each_pair's_order": {"agree": 125, "disagree": 4, "too_close_to_tell": 7}, "mean_difference": 0.0388, "mean_absolute_difference_as_percent_of_the_mean_size": 7.7, "mean_absolute_difference_in_changes_between_members_as_percent_of_their_mean_size": 20.7}}}]}